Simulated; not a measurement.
{"formula": "CoAs2", "space_group": "P2_1/c", "property": "point defect", "of": {"defect": "Ge on As's site", "site": ["As", "4e", 0.3459, 0.6324, 0.1335]}, "method": {"name": "r²SCAN supercell at one k-point, searched from several starting structures in PBEsol, corrected for its size, and set against HSE06's band edges", "program": "VASP 6.6.1, with our DFT code for the band edges and the permittivity, and pydefect 0.10.1 for the correction", "known_error": "Twenty-four acceptors' levels were 0.26 eV from measured ones on average, and mostly too deep; formation energies were 0.5 eV off for Schottky and Frenkel pairs, nearly all in halides, and a like calculation of neutral oxygen vacancies was 0.8 eV off."}, "notes": ["Aligned by the mean electrostatic potential, HSE06's valence-band top lies 0.24 eV below r²SCAN's, and its conduction-band bottom 0.18 eV below r²SCAN's, whose gap is 0.22 eV with the supercell's settings. Unless it is said below, a deep level stays put while those edges move, so its depth changes by that edge's shift.", "This method can miss carriers that trap themselves on low-spin Co in its oxides, so it may miss one on Co here, and a shallow level may in truth be deep.", "Only the nearest neighbours are listed, so longer bonds may be left out. HSE06 may make the gap of a non-magnetic compound of Co far too wide, as it does pyrite's by over 1 eV, so levels may lie nearer one edge or both than is given. The edges' error also passes into the formation energies of charged states, and of those with a shallow or localised carrier."], "caution": "The crystal's structure or ground state is in some doubt; see the notes after the results.", "values": {"host_band_gap_eV": 0.28, "stable_charges": [0, -1], "transition_levels": [{"charges": "0/-1", "above_valence_band_eV": 0.01, "below_conduction_band_eV": 0.27, "kind": "shallow acceptor"}], "formation_energy_with_fermi_level_at_valence_band_top_eV": {"0": 0.58, "-1": 0.59}, "formation_energy_with_fermi_level_in_mid_gap_eV": 0.45, "growth_for_these_energies": {"favours_the_defect": "most", "chemical_potentials_from_elements_at_0_K_eV": {"Ge": 0.0, "As": -0.31}, "in_equilibrium_with": ["elemental Ge", "solid CoGe (structure by analogy)"]}}, "structure": {"cell": {"a": 5.886, "b": 5.847, "c": 5.937, "beta": 115.78}, "sites": [["Co", "4e", 0.2286, 0.0012, 0.2157], ["As", "4e", 0.1571, 0.1344, 0.8259], ["As", "4e", 0.3459, 0.6324, 0.1335]], "relaxed_in": "r²SCAN", "starting_structure": "a measured one from the Crystallography Open Database"}, "ground_state": {"method": "r²SCAN", "program": "our DFT code", "energy_above_hull_meV_per_atom": 0, "magnetic_order": "none"}, "notes_on_the_results": {"notes": ["Charges from +1 to −1 were calculated, in a supercell of 72 atoms whose images lie 10.7 Å apart. There, at one mean-value k-point, away from Γ, VASP relaxed seven defect structures with PBEsol, and then, with r²SCAN, the best at each charge that the defect held. A relaxation stops, often at its first step in the second functional, once it is predicted to gain under 4 meV more in the first or 8 meV in the second, and that gain is counted. One that runs out of steps may have up to 50 meV left. The size correction (after Kumagai and Oba) uses a static permittivity of 32 to 39 by axis, from our DFT code's perturbation theory with r²SCAN. That functional gives this crystal a direct gap of only 0.30 eV, so the permittivity is a rough one, from a coarse k-mesh that avoids the points of high symmetry. Of two sites it is on the one that is lowest at a charge of −1, by 0.04 eV in PBEsol. Its other charges were started only there, and on another site its levels may differ.", "The level (0/−1) is shallow: no deeper state of its hole was found by a search that began in PBEsol, and a hydrogen-like model with a calculated band mass of 0.47 free-electron masses binds it by under 0.01 eV.", "At a charge of −1, it has 3 Co at 2.38 to 2.44 Å and 1 As at 2.48 Å, where As had 3 Co at 2.39 Å and 1 As at 2.47 Å.", "The remaining notes are on the crystal's structure and ground state.", "In r²SCAN, a gap as narrow as this crystal's is often half the real one, or less."]}, "run_times": {"this_property": ["Our DFT code, r²SCAN single point (12 atoms, 48 k-points): 10 s on 4 vCPUs (AMD EPYC).", "Our DFT code, HSE06 single point with band energies, 2 runs (12 atoms, 96 k-points): 3.5 min (bands at 5 k-points) and 4.3 min (bands at 7 k-points) on 16 vCPUs (AMD EPYC).", "Our DFT code, r²SCAN single point with band energies (12 atoms, 5×5×5 k-mesh, bands at 4 k-points): 11 s on 4 vCPUs (AMD EPYC).", "Our DFT code, r²SCAN DFPT permittivity and Born charges with their ground state (12 atoms, 48 k-points): 5.2 min on 16 vCPUs (AMD EPYC).", "Our DFT code, r²SCAN DFPT Γ-point phonons with their ground state (12 atoms, 48 k-points): 21 min on 16 vCPUs (AMD EPYC).", "pydefect, finite-size charge corrections, 6 runs: 2 to 3 s each on 4 vCPUs (Intel Xeon), summing to 13 s.", "Its runs, timed or not, include those on the perfect crystal, and any on an element, but not those behind its hull of competing phases."]}}